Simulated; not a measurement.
{"material": "amorphous C₃₉Si₃₃N₂₈ at 3.075 g/cm³", "family": "covalent amorphous films", "design": {"base": "Si", "second": "N", "second_percent": 28, "third": "C", "third_percent": 39, "fourth": null, "fourth_percent": 0, "packing": 103}, "nominal_atomic_percent": {"C": 39.0, "N": 28.0, "Si": 33.0}, "method": "One cell of this glass, which learned potentials quenched from the melt and DFT then relaxed. One cell's values scatter about the glass's. Springs hindered gas molecules from forming while it was hot, and where there is Si they also hinder any O from bonding to C or H. The density is an input. So fast a quench leaves far more dangling bonds than a real film has, and the composition may really crystallise or unmix. VASP then calculated the cells in r²SCAN+rVV10 at one k-point, without spin. A cell counts as relaxed if no force is over 0.15 eV/Å. A learned potential proposes how the ions follow a strain or a field, and directions in which it slides are pinned. That can leave one cell's modulus a fifth too high. The moduli are Voigt's averages, an upper bound. Neighbours are counted within 0.4 Å of the sum of their covalent radii but not across four-membered rings, and their means are over the atoms other than hydrogen. The mean bond length averages each kind of bond's median, and leaves out bonds to hydrogen. The formation energy is from the elements' crystals and molecules, whose runs had their own cutoff and k-meshes, with no correction. The electrons' responses are plain r²SCAN's. The spectrum is of independent electrons on a finer mesh, with the empty bands raised by HSE06's shift. The index is at 633 nm, from ε∞ in a finite field, with that spectrum's dispersion. A defect's absorption can pull a cell's index below √ε∞.", "check_against_measurements": {"summary": "Against measurements on deposited films, at their measured densities, this method's mean error, and its root-mean-square error in a change, were: Young's modulus 15% high and 31% (9 cases, and 4 with no value); index 31% high and 76% (10 cases, and 7 with no value); dielectric constant κ 4% low and 23% (13 cases, and 1 with no value). Over amorphous materials of all sorts, they were 1% high and 2% for 50 bond lengths, and 1% high and 13% for 53 coordination numbers. The index did no better than predicting no change. No formation energy or thermal conductivity was compared.", "properties": {"Young's modulus": {"bar": "missed, with an error in a change of 31%, against a bar of 22% and 143% for predicting no change", "least_change_taken_as_resolved": "37%"}, "dielectric constant κ": {"bar": "missed, with an error in a change of 23%, against a bar of 15% and 40% for predicting no change", "least_change_taken_as_resolved": "27%"}, "mean bond length": {"bar": "missed, with an error in a change of 2.7% among films, against a bar of 2% and 22% for predicting no change", "least_change_taken_as_resolved": "4%"}, "mean coordination number": {"bar": "missed, with an error in a change of 13% (15% among films), against a bar of 10% and 69% for predicting no change", "least_change_taken_as_resolved": "17%"}}, "failed": {"refractive index": "an error in a change of 76%, against a bar of 3.5% and 18% for predicting no change"}}, "atoms_in_the_cell": {"C": 39, "N": 28, "Si": 33}, "density_g_per_cm3": 3.075, "youngs_modulus_gpa": 293.325, "mean_coordination": 3.52, "mean_bond_length_angstrom": 1.723, "formation_energy_ev_per_atom": -0.224, "pressure_gpa": 5.034, "bulk_modulus_gpa": 200.488, "shear_modulus_gpa": 116.755, "hse06_gap_between_levels_at_gamma_ev": 0.69, "failures": ["It gave no response to a field. Its ε∞ was very uneven or far too large, as a level in the gap can make it, and is left out."], "structure_from_the_learned_potential": {"cubic_cell_side_angstrom": 9.883, "positions_angstrom": {"C": [[5.91, 3.559, 0.198], [5.535, 2.925, 7.331], [3.186, 5.919, 7.764], [3.309, 2.59, 6.142], [4.61, 5.657, 9.698], [2.645, 3.269, 0.42], [7.246, 1.292, 6.864], [5.126, 2.74, 0.93], [5.234, 4.567, 9.233], [1.236, 1.298, 6.691], [4.3, 5.988, 1.2], [4.734, 2.294, 6.371], [8.837, 0.762, 8.68], [9.613, 7.359, 7.119], [7.362, 2.505, 2.929], [1.153, 5.527, 6.532], [1.193, 7.592, 7.569], [5.222, 1.387, 5.496], [3.168, 5.396, 1.683], [0.158, 3.318, 8.981], [6.694, 1.186, 5.487], [9.87, 6.243, 5.997], [0.793, 9.842, 6.703], [8.251, 0.495, 7.424], [6.832, 2.453, 7.563], [1.46, 4.18, 6.47], [2.294, 4.511, 0.868], [1.958, 6.36, 7.304], [2.795, 3.833, 6.711], [2.616, 1.374, 6.512], [9.21, 8.945, 4.507], [3.94, 6.66, 8.782], [1.516, 8.604, 8.663], [3.832, 2.475, 0.351], [7.375, 3.374, 0.211], [5.034, 4.244, 7.791], [1.782, 8.921, 7.202], [8.459, 9.631, 3.566], [3.666, 4.677, 7.351]], "N": [[4.819, 9.259, 7.816], [6.518, 0.242, 0.14], [0.331, 1.79, 3.072], [3.612, 8.963, 5.207], [9.473, 6.049, 9.804], [5.891, 6.789, 6.611], [6.631, 7.815, 1.816], [9.019, 8.62, 0.541], [7.831, 6.603, 4.579], [9.24, 6.86, 2.607], [6.783, 5.174, 2.616], [6.033, 8.365, 4.54], [7.006, 7.538, 8.904], [4.23, 8.75, 0.476], [3.881, 8.19, 2.924], [3.742, 1.428, 9.45], [7.869, 5.08, 7.598], [6.649, 4.39, 5.284], [9.543, 4.178, 1.947], [4.714, 3.363, 3.544], [1.943, 4.064, 3.8], [1.17, 0.79, 0.725], [1.712, 7.005, 3.838], [2.927, 1.359, 3.441], [1.695, 7.611, 1.169], [4.295, 5.932, 4.299], [5.464, 0.538, 3.046], [9.025, 3.758, 4.662]], "Si": [[5.567, 4.813, 3.865], [0.228, 9.633, 9.557], [6.292, 5.143, 6.831], [7.821, 3.955, 1.908], [0.42, 4.594, 0.416], [7.806, 1.435, 0.22], [6.737, 9.834, 4.048], [5.44, 7.629, 8.061], [3.434, 9.586, 6.77], [0.005, 7.255, 1.089], [4.898, 7.712, 1.666], [1.393, 2.141, 9.587], [5.604, 2.165, 2.583], [3.163, 2.894, 4.168], [8.212, 3.448, 8.417], [0.022, 7.178, 4.23], [8.994, 9.017, 6.396], [7.302, 8.573, 0.387], [4.454, 7.683, 4.458], [2.83, 7.91, 9.739], [8.469, 5.209, 5.419], [4.891, 0.133, 9.412], [0.352, 3.484, 3.388], [2.161, 8.261, 2.717], [7.069, 7.711, 5.68], [7.545, 6.714, 2.828], [1.581, 0.713, 2.537], [8.68, 1.206, 2.449], [0.269, 2.873, 7.042], [2.692, 5.628, 3.483], [8.462, 6.557, 8.444], [7.491, 2.857, 4.7], [4.164, 0.405, 4.204]]}}, "structure_relaxed_by_dft": {"cubic_cell_side_angstrom": 9.883, "positions_angstrom": {"C": [[5.939, 3.568, 0.193], [5.528, 2.875, 7.368], [3.191, 5.91, 7.793], [3.284, 2.581, 6.138], [4.622, 5.664, 9.721], [2.655, 3.282, 0.524], [7.192, 1.168, 6.91], [5.17, 2.736, 0.928], [5.24, 4.568, 9.25], [1.141, 1.254, 6.323], [4.334, 6.014, 1.219], [4.702, 2.252, 6.394], [8.854, 0.824, 8.655], [9.615, 7.317, 7.129], [7.406, 2.562, 2.957], [1.175, 5.509, 6.558], [1.188, 7.59, 7.557], [5.184, 1.369, 5.497], [3.2, 5.439, 1.717], [0.113, 3.323, 9.2], [6.668, 1.13, 5.52], [0.02, 6.211, 6.004], [0.732, 9.79, 6.479], [8.202, 0.407, 7.461], [6.835, 2.403, 7.562], [1.453, 4.157, 6.485], [2.332, 4.525, 0.967], [1.97, 6.352, 7.325], [2.782, 3.807, 6.752], [2.522, 1.368, 6.458], [9.282, 8.974, 4.502], [3.941, 6.659, 8.807], [1.495, 8.64, 8.617], [3.853, 2.497, 0.392], [7.415, 3.416, 0.186], [5.035, 4.22, 7.806], [1.724, 8.914, 7.125], [8.524, 9.721, 3.605], [3.657, 4.654, 7.383]], "N": [[4.767, 9.27, 7.826], [6.534, 0.262, 0.108], [0.368, 1.837, 3.006], [3.688, 8.964, 5.224], [9.441, 6.06, 9.854], [5.838, 6.776, 6.607], [6.645, 7.847, 1.789], [9.015, 8.653, 0.509], [7.876, 6.542, 4.648], [9.215, 6.955, 2.642], [6.76, 5.237, 2.628], [6.093, 8.259, 4.43], [7.011, 7.526, 8.887], [4.212, 8.792, 0.473], [3.893, 8.228, 2.928], [3.741, 1.467, 9.48], [7.886, 5.079, 7.481], [6.625, 4.364, 5.263], [9.518, 4.309, 2.103], [4.723, 3.367, 3.51], [1.963, 4.065, 3.805], [1.207, 0.758, 0.723], [1.718, 7.022, 3.837], [2.951, 1.353, 3.395], [1.682, 7.632, 1.152], [4.29, 5.928, 4.309], [5.528, 0.545, 3.063], [9.103, 3.569, 4.901]], "Si": [[5.566, 4.816, 3.847], [0.228, 9.663, 9.53], [6.247, 5.121, 6.822], [7.81, 4.02, 1.905], [0.397, 4.62, 0.529], [7.822, 1.487, 0.188], [6.773, 9.8, 4.078], [5.428, 7.633, 8.064], [3.393, 9.592, 6.768], [9.858, 7.299, 1.103], [4.915, 7.76, 1.655], [1.351, 2.23, 9.717], [5.66, 2.173, 2.576], [3.191, 2.885, 4.177], [8.368, 3.315, 8.325], [0.029, 7.196, 4.273], [8.91, 8.94, 6.392], [7.31, 8.586, 0.358], [4.466, 7.669, 4.454], [2.812, 7.946, 9.713], [8.473, 5.173, 5.583], [4.902, 0.165, 9.406], [0.371, 3.492, 3.416], [2.168, 8.266, 2.707], [7.047, 7.669, 5.7], [7.524, 6.775, 2.894], [1.587, 0.719, 2.509], [8.694, 1.257, 2.427], [0.11, 2.865, 6.452], [2.694, 5.644, 3.511], [8.472, 6.524, 8.446], [7.421, 2.803, 4.754], [4.178, 0.391, 4.158]]}}, "run_times": ["melt and quenches on learned NEPs in LAMMPS, and an anneal on PET-MAD-S 1.6, 6 runs (100 atoms): 2,754 to 2,842 s each on 4 vCPUs (Intel Xeon).", "r²SCAN+rVV10 relaxation in VASP, 5 runs (100 atoms): 392 to 563 s each on 16 vCPUs (AMD EPYC, Intel Xeon).", "r²SCAN response to a field in VASP, 2 runs (100 atoms): 802 to 1,698 s each on 16 vCPUs (AMD EPYC, Intel Xeon).", "r²SCAN+rVV10 force constants in VASP, with no result: 340 s on 16 vCPUs (AMD EPYC).", "r²SCAN+rVV10 elastic constants in VASP, 5 runs (100 atoms): 531 to 828 s each on 16 vCPUs (AMD EPYC, Intel Xeon).", "HSE06 levels in VASP, 3 runs (100 atoms): 69 to 704 s each on 16 vCPUs (AMD EPYC, Intel Xeon).", "r²SCAN optical spectrum in VASP, 3 runs (100 atoms): 291 to 331 s each on 16 vCPUs (AMD EPYC, Intel Xeon).", "r²SCAN response to a field in VASP, with no result: 47 s on 16 vCPUs (AMD EPYC).", "r²SCAN+rVV10 force constants in VASP (100 atoms): 542 s on 16 vCPUs (AMD EPYC)."]}